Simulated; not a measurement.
{"fragment": "Al(CH3CH(CH2)CH3)3", "formula": "AlC12H27", "covered_by": "CH3CH(CH2)CH3*, 5 in the cell, or 2.7 a nm²", "abbreviations": {"CH3CH(CH2)CH3": "isobutyl, C4H9"}, "face": "θ-CuAl₂(001)", "about": "Part of a network of reactions for the thermal atomic layer deposition of CuAl2 on itself. The slab was cut from the crystal at rev-vdW-DF2's lattice (a = 6.044, c = 4.870 Å), and is 7.1 Å thick, with its lowest 55% of atoms held and Al outermost. In rev-vdW-DF2 it had the lowest surface energy of 29 endings of 9 low-index faces that aren't polar, each in its smallest cell, at chemical potentials midway between those of the film's equilibria with its two neighbouring solids. In rev-vdW-DF2's tests of this slab with Cl, CO and an adatom, a finer k-mesh than the energies' moved an energy of adsorption by up to 0.07 eV (5.8%), a wider cell (where the site was the same) by 0.02 eV (1.8%), and more held layers by 0.10 eV (8.0%), where the percentages are of those energies' mean size. The film is taken to be this form of the crystal, though it may grow in another, or be amorphous.", "method": "Plane-wave PAW DFT in our DFT code. rev-vdW-DF2 made the structures and vibrations, from starts that learned potentials proposed, and r²SCAN+rVV10, optB88-vdW and RPBE are single points on those structures. optB88-vdW is close kin to rev-vdW-DF2, so their agreement shows little. RPBE has no dispersion, so it binds large fragments too weakly, to the slab and to each other. A star marks what is adsorbed. Energies are electronic, with no zero-point energy unless they say so. PET-MAD ran with D3 dispersion. The slab is Al80Cu30, with its lowest 60 atoms held, in a cell of 1.83 nm² by 30 Å, with a dipole correction. Its k-mesh is 2×2 shifted for structures and 3×3 for energies, which are extrapolated from a Gaussian smearing of 0.2 eV. Each energy had a search for lower electronic states. rev-vdW-DF2's also tested for a magnet, and the other methods have spin only where it found one. In a bond or a structure the slab's atoms are marked (s) and the layer's (l), and z is from the slab's highest atom under the layer alone. Atoms count as bonded within 1.22 times the sum of their covalent radii plus 0.1 Å, and hollows of different stacking aren't told apart. Wavenumbers are with the slab held still, so by the reduced mass the stretch of a bond to one of its atoms is too low, by up to about half where that atom is much the lighter. The layer is held still too, so the stretch of a heavy atom's bond to one of its light atoms can be several times too low. The layer's copies are spectators, and whatever the equation names is added to them. Every structure has that same count, which stay whole on the slab but are arranged anew, and its energy is taken against the layer alone, as its own search arranged it, which needn't be the lowest way. What is added can squeeze the spectators into the rest of a small cell, which can cost more than on a wide face at this coverage. Only a metal atom that is added, bare or in a complex, may bond to spectators, and not if one of its ligands is their like. Any other bond to one counts as another species, and so as another step. Whether such a layer would form, or last at a process's temperature, isn't tested here.", "the_layer_alone_in_rev-vdW-DF2": {"copies_by_their_bonds": {"C to 1 Al": 5}}, "known_errors": ["Against 9 binding energies of H, O and small molecules on Ru, Rh and Ir, derived from measurements, the mean absolute error was 0.33 eV (29% of the mean size) in rev-vdW-DF2, 0.49 (43%) in r²SCAN+rVV10, 0.33 (29%) in optB88-vdW and 0.29 (25%) in RPBE. In rev-vdW-DF2, all of them were too strong. RPBE's error is mostly that of NH₃ and two alkanes, which it binds too weakly or not at all. In rev-vdW-DF2, 7 differences between them of over 0.2 eV (0.61 on average) were 25% off, and 100% had the right sign. So rev-vdW-DF2 missed our pass mark (0.2 eV and 25%, with differences under 50% off and 85% right in sign). Trends between faces are barely tested. No measured case had a halogen, a precursor or a large ligand, or was on Mo or a compound.", "In all 26 whole reactions that were checked against tabulated enthalpies (of metal halides, carbonyls and RuO₄), all four methods put the way from the gaseous precursor to the film too far uphill, by a mean 1.6 to 1.9 eV a molecule (47% to 57% of the mean size). Their spread doesn't show this error, and how it's shared among the steps is unknown.", "That check is of clean faces. Among spectators only two values were checked, water's binding among O on Ru and CO's barrier to burning among O on Rh (with 0.44 of a layer, against the measured 0.5), and the mean absolute error was 0.18 eV (20% of the mean size) in rev-vdW-DF2, 0.33 (37%) in r²SCAN+rVV10, 0.18 (21%) in optB88-vdW and 0.27 (30%) in RPBE. These are too few for a pass.", "A lower arrangement may exist. A fragment that is no step's reactant has seldom had such a start.", "Of 161 random states and tops on covered faces, a search twice as long from another seed found one lower by over 0.1 eV for 29 (18%), by 1.12 eV at most, and only a higher one for 25. It found one for 1 of the 2 that had none.", "In 14 random cases with no spin in the narrower cells, VASP's r²SCAN+rVV10 gave the saddles' heights over their two ends within 0.008 eV of this program's on average (1.0% of their mean size), and 0.04 eV at worst."], "search": "The learned potential PET-MAD relaxed 56 starts, and then 48 changes to the lowest. The starts brought the free molecule down onto the layer or into a hole in it, or took its poses from the clean face, so a lower form may lie behind a barrier. Some were set aside, as it broke up (6 starts). Another learned potential relaxed the lowest again. DFT relaxed 5 of the proposed structures.", "reaction": "Al(CH3CH(CH2)CH3)3(g) → Al(CH3CH(CH2)CH3)3*", "its_energy_eV": {"covered": {"rev-vdW-DF2": -1.21, "r²SCAN+rVV10": -1.49, "optB88-vdW": -1.56, "RPBE": 2.1, "range": "3.66 eV, 230% of their mean size (0.35 eV without RPBE)", "signs": "differ, but only by RPBE's"}, "clean": {"rev-vdW-DF2": -1.32, "r²SCAN+rVV10": -1.38, "optB88-vdW": -1.46, "RPBE": 0.31}}, "rise_from_the_clean_face_eV": {"rev-vdW-DF2": 0.11, "r²SCAN+rVV10": -0.11, "optB88-vdW": -0.1, "RPBE": 1.8, "range": "1.91 eV, 360% of their mean size (0.22 eV without RPBE)", "signs": "differ"}, "entrance": "PET-MAD pressed the molecule through the layer onto the slab and lifted it off in several ways, and DFT relaxed only the highest point of the lowest one or two, with the height of its centre held and springs that keep its bonds from stretching far, which can raise it. A point whose layer then moved by over 0.8 Å is passed over, so the easiest way in may be lower. It lay 6.2 Å from the slab, and at 0.19 eV against the free molecule in rev-vdW-DF2. It was still 1.0 Å above the layer there, so that energy probably comes from bending the molecule or rearranging the layer, which weren't told apart. It may be a real cost of getting ready to bind, or may be the search's. The layer moved by up to 0.7 Å in that relaxation, so a point further in may lie higher.", "in_rev-vdW-DF2": {"bonded": "Al to 2 Al; C to 1 Al", "bonded_on_the_clean_face": "Al to 2 Al; C to 1 Al", "bonds_to_the_slab_Å": {"Al1–Al(s)": [2.77, 2.82], "C15–Al(s)": [2.46]}, "own_bonds_Å": {"Al1–C2": 2.01, "C2–C5": 1.54, "C5–C7": 1.53, "C5–C11": 1.53, "Al1–C15": 2.09, "C15–C18": 1.55, "C18–C20": 1.53, "C18–C24": 1.53, "Al1–C28": 2.01, "C28–C31": 1.55, "C31–C33": 1.53, "C31–C37": 1.53}, "bader_charge_e": -0.22, "bader_charges_e": {"Al1": 2.1, "C2": -0.66, "C5": 0.09, "C7": 0.02, "C11": 0.02, "C15": -0.81, "C18": 0.08, "C20": 0.02, "C24": 0.02, "C28": -0.66, "C31": 0.09, "C33": 0.02, "C37": 0.02}, "work_function_eV": {"the_layer_alone": 4.11, "with_it": 4.01}, "wavenumbers_cm-1": "55 59 62 75 79 83 92 103 108 114 119 125 133 143 167 195 200 240 245 256 266 272 284 294 311 340 343 366 382 385 409 410 420 527 557 595 604 629 665 789 805 809 894 899 901 920 923 926 936 938 944 990 997 1002 1033 1048 1053 1138 1144 1148 1154 1156 1161 1187 1195 1200 1287 1291 1298 1304 1306 1314 1337 1341 1342 1354 1358 1362 1365 1372 1385 1419 1426 1429 1429 1433 1434 1442 1446 1448 1450 1453 1455 2756 2784 2875 2882 2887 2896 2899 2912 2918 2918 2920 2923 2931 2932 2938 2975 2980 2981 2990 2994 2994 2996 3001 3010 3014 3016 3022", "to_the_nearest_spectators_Å": ["H6–H(l) 2.07", "H32–H(l) 2.16", "H29–H(l) 2.20"], "structure_Å": "Al1 0.00 0.00 2.00; C2 -1.71 -0.69 2.81; H3 -2.35 -1.05 1.99; H4 -1.41 -1.61 3.37; C5 -2.56 0.19 3.74; H6 -2.86 1.10 3.18; C7 -1.82 0.64 5.00; H8 -1.56 -0.23 5.62; H9 -2.44 1.31 5.61; H10 -0.88 1.17 4.77; C11 -3.85 -0.53 4.16; H12 -3.60 -1.44 4.73; H13 -4.49 0.11 4.79; H14 -4.44 -0.84 3.28; C15 0.19 2.07 2.17; H16 0.37 2.94 1.50; H17 -0.85 2.27 2.52; C18 1.20 2.25 3.34; H19 1.18 1.35 3.99; C20 2.63 2.40 2.82; H21 3.35 2.45 3.65; H22 2.73 3.33 2.24; H23 2.92 1.57 2.16; C24 0.84 3.46 4.20; H25 0.92 4.38 3.61; H26 1.52 3.55 5.06; H27 -0.19 3.39 4.58; C28 1.70 -1.01 2.36; H29 1.53 -2.01 1.91; H30 2.52 -0.57 1.73; C31 2.32 -1.23 3.76; H32 2.78 -0.28 4.09; C33 1.28 -1.65 4.80; H34 1.76 -1.85 5.77; H35 0.53 -0.86 4.96; H36 0.76 -2.56 4.49; C37 3.43 -2.29 3.68; H38 4.17 -2.06 2.90; H39 3.00 -3.28 3.45; H40 3.97 -2.38 4.64; Al(s) -0.56 -0.97 -0.58; Al(s) 0.26 1.61 -0.24; H(l) -3.11 2.85 2.11; H(l) 4.73 0.27 3.35; H(l) -0.19 -3.34 2.21"}, "doubts": ["Some of these results are doubtful; see the notes after them."], "notes_on_the_results": {"doubts": ["On PET-MAD 6 of 56 starts of Al(CH3CH(CH2)CH3)3* broke up, so it may split where it reaches the slab, as most of those starts put it in a ready hole in the layer. Its state is only the lowest that stayed whole.", "In rev-vdW-DF2 1 of 4 starts of Al(CH3CH(CH2)CH3)3* on the clean face didn't stay as they were. The lowest of those became Al(CH3CH(CH2)CH3)2* + CH3CH(CH2)CH3*, 0.08 eV above the given state, which may be short-lived."]}, "run_times": ["a search for a fragment's layers with the learned potential PET-MAD (266 atoms): 10,090 s on 16 vCPUs (AMD EPYC).", "anneals by molecular dynamics, and relaxations with a learned potential, and not DFT (175 atoms): 129 s on one shared H100.", "relaxations with a learned potential, and not DFT, 2 runs (175 to 215 atoms): 1 to 3 s each on one shared H100.", "rev-vdW-DF2 relaxation of a slab in our DFT code, 10 runs (175 to 215 atoms): 218 to 808 s each on 16 vCPUs (AMD EPYC, Intel Xeon).", "rev-vdW-DF2 single point on a slab in our DFT code, with a search for lower electronic states, 5 runs (175 atoms): 49 to 397 s each on 16 vCPUs (AMD EPYC, Intel Xeon).", "a search for a fragment's poses with the learned potential PET-MAD (150 atoms): 2,524 s on 16 vCPUs (AMD EPYC).", "a search for a fragment's poses among spectators with the learned potential PET-MAD, 2 runs (215 atoms): 3,800 to 3,843 s each on 16 vCPUs (AMD EPYC).", "r²SCAN+rVV10 single point on a slab in our DFT code, with a search for lower electronic states, 2 runs (175 atoms): 472 to 480 s each on 16 vCPUs (AMD EPYC, Intel Xeon).", "optB88-vdW single point on a slab in our DFT code, with a search for lower electronic states, 2 runs (175 atoms): 153 to 197 s each on 16 vCPUs (AMD EPYC, Intel Xeon).", "RPBE single point on a slab in our DFT code, with a search for lower electronic states, 2 runs (175 atoms): 82 to 111 s each on 16 vCPUs (AMD EPYC).", "rev-vdW-DF2 single point on a slab in our DFT code, with a search for lower electronic states, 2 runs (215 atoms): 603 to 664 s each on 32 vCPUs (Intel Xeon).", "rev-vdW-DF2 force constants of an adsorbate by finite differences in our DFT code, 7 runs (215 atoms): 938 to 3,921 s each on 16 vCPUs (AMD EPYC, Intel Xeon).", "r²SCAN+rVV10 single point on a slab in our DFT code, with a search for lower electronic states, 2 runs (215 atoms): 158 to 518 s each on 32 vCPUs (AMD EPYC, Intel Xeon).", "optB88-vdW single point on a slab in our DFT code, with a search for lower electronic states, 2 runs (215 atoms): 96 to 129 s each on 32 vCPUs (AMD EPYC, Intel Xeon).", "RPBE single point on a slab in our DFT code, with a search for lower electronic states, 2 runs (215 atoms): 133 to 135 s each on 32 vCPUs (AMD EPYC, Intel Xeon).", "rev-vdW-DF2 relaxation with a molecule's height held in our DFT code, with the learned potential PET-MAD choosing the steps, 2 runs (215 atoms): 607 to 723 s each on 16 vCPUs (AMD EPYC)."]}